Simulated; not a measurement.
{"material": "amorphous SiO₂/largely crystalline HfO₂ with an oxide layer of 50% La and 50% Sc", "family": "dipole layers between amorphous silica and largely crystalline hafnia", "design": {"dopant": "La", "codopant": "Sc", "share": 50}, "added_cations_1e14_per_cm2": {"La": 3.63, "Sc": 3.63}, "method": "Learned potentials made this structure. NEP89 quenched the two films, and PET-MAD relaxed them, and then, with every mass set to 25 u, melted the middle of the stack at 5000 K, held it at 3200 K for 4.5 ps, cooled it to 1400 K in 9 ps and then to 100 K, and relaxed it. r²SCAN at 500 eV (PAW, Γ point, dipole correction) then relaxed it for up to 12 steps, towards 0.12 eV/Å. Atoms tagged 0 stayed where the potentials put them, and those tagged 2 moved as one body. The undoped stacks' and crystalline oxides' values were calculated beforehand in the DFT code, with the same PAW files. A threshold shift is the vacuum step of a blank, which is the same stack with a layer of HfO₂, less this stack's.", "check_against_measurements": "This method missed its check: for six elements, differences between mean shifts were 0.32 V off, where 0.25 was allowed and predicting no change gives 0.44. That supports a large change's direction, and not its size. The other quantities are unchecked. Measured with Sc alone, in other stacks: −0.05 V for a whole film of its oxide, with fixed charge taken out (Adachi et al., ECS Transactions 11(4), 157, 2007).", "limits": "There is no silicon channel, gate metal or fixed charge, and the layer was put at the interface by hand. The potentials have no explicit long-range electrostatics. PET-MAD's energies favour large dipoles more than r²SCAN's do, so it probably exaggerates differences between layers. The slab's free faces can set its gap. The melt's height is fixed by an assumed volume for each oxide, which the added thickness mostly repeats.", "note": "This is one small glass. Its step scatters from glass to glass by 0.6 to 1.2 V, depending on the layer, so only the mean of many is a prediction. A state's shares are as the DFT code divides it among the atoms, and another division would give other shares.", "zero_of_the_shifts": "The blank only adds HfO₂ to HfO₂, which should shift nothing, yet its vacuum step lies 0.26 ± 0.05 V from that of the stack with no layer, for an unknown cause. So the zero of these shifts is unsure by about that much, and those from the blank were mostly more negative than the measured ones.", "threshold_shift_of_all_cells_V": {"mean": -0.437, "standard_error": 0.065, "cells": 128, "mean_from_the_stack_with_no_layer": -0.172}, "r2SCAN": {"vacuum_step_hafnia_less_silica_eV": -1.396, "slab_gap_eV": 3.942, "highest_filled_state_shares": {"Si": 0.0, "O": 0.93, "Hf": 0.05, "Sc": 0.0, "La": 0.01}, "lowest_empty_state_shares": {"Si": 0.0, "O": 0.46, "Hf": 0.52, "Sc": 0.01, "La": 0.01}, "threshold_shift_V": -0.625, "largest_force_left_eV_per_angstrom": 0.065, "dopants": {"La": {"effective_coordination_number": 5.52, "oxygen_bond_angstrom": 2.456, "share_of_its_oxygens_on_Si": 0.3, "share_of_its_oxygens_on_Hf": 0.83}, "Sc": {"effective_coordination_number": 5.64, "oxygen_bond_angstrom": 2.133, "share_of_its_oxygens_on_Si": 0.4, "share_of_its_oxygens_on_Hf": 0.7}}, "Si_O_Si_bridges": 42, "oxygens_on_one_Si": 12, "O_O_bonds": 0}, "structure_from_the_learned_potentials": {"cell_angstrom": [10.5, 10.5, 29.0], "elements": "Si O O Si O O Si O O O O O O O O O O O Si Si O Si O O O O Si Si O O Si O O Si Si O Si O Si Si O O O O Si Si O O O O O O O Si Si O O O Si Si Si O O Si O O O Si O O O Si O Hf Hf O Hf O O O Hf O O Hf O O O O O O Hf Hf Hf O O O O Hf O Hf Hf O O Hf Hf O O Hf O Hf Hf O Hf O Hf O Hf O O O O O Hf O O Hf O O O Hf O O O O O O O O O O O Hf O Hf O Sc O O La O O La O Sc O La O La Sc O O O O Sc", "tags": "11011001011100100110111101100100010001010000011110010010001101101000101011122212211221222112121122221112122112222112111122112212112121122122111211111111111111111111", "positions_angstrom": [[5.163, 7.228, 10.753], [3.916, 6.636, 9.836], [6.627, 9.704, 5.434], [10.09, 2.221, 12.234], [9.087, 6.079, 11.684], [6.718, 4.893, 7.628], [4.509, 2.993, 8.341], [5.87, 2.949, 9.197], [7.6, 8.615, 7.726], [1.948, 9.267, 12.632], [3.309, 5.363, 13.926], [7.068, 9.895, 13.144], [5.556, 5.339, 5.291], [1.045, 4.351, 5.952], [6.123, 8.326, 9.963], [8.348, 3.036, 8.292], [1.243, 9.675, 5.565], [7.7, 4.33, 10.301], [3.15, 2.601, 12.085], [0.204, 8.68, 6.342], [4.569, 7.851, 12.135], [8.587, 10.431, 13.314], [3.951, 9.871, 9.942], [4.446, 3.586, 12.304], [4.457, 6.346, 7.411], [8.736, 1.389, 12.584], [4.498, 4.236, 13.81], [7.862, 9.688, 6.511], [9.864, 2.401, 6.254], [2.278, 2.885, 10.75], [4.021, 10.445, 8.451], [7.293, 3.114, 5.843], [2.915, 6.08, 5.318], [0.914, 3.35, 9.927], [3.371, 5.82, 8.473], [4.822, 3.277, 6.762], [7.117, 3.914, 8.872], [10.207, 2.521, 10.637], [1.555, 5.878, 6.207], [7.781, 5.846, 10.773], [3.652, 4.265, 8.891], [3.831, 10.454, 5.33], [1.917, 5.953, 7.789], [3.85, 1.557, 8.54], [6.113, 4.17, 6.289], [0.687, 10.048, 12.024], [8.024, 6.687, 9.405], [2.354, 2.848, 13.5], [8.702, 0.001, 14.929], [1.891, 1.73, 6.183], [5.171, 9.845, 7.469], [0.646, 10.005, 10.405], [8.015, 0.734, 7.0], [0.844, 2.901, 6.688], [0.173, 6.158, 11.228], [9.223, 9.119, 5.833], [2.683, 10.059, 7.615], [0.941, 3.118, 8.301], [10.413, 8.835, 9.539], [7.58, 8.233, 9.258], [2.395, 0.167, 6.129], [5.88, 5.0, 14.173], [9.82, 9.446, 12.758], [8.362, 2.306, 6.821], [0.38, 7.451, 10.254], [4.749, 7.971, 5.412], [0.517, 7.113, 5.95], [4.431, 6.442, 5.796], [8.825, 9.09, 9.871], [0.293, 8.938, 7.949], [0.671, 4.915, 10.293], [5.069, 9.499, 5.87], [4.419, 9.98, 14.355], [0.605, 2.187, 19.505], [2.46, 10.186, 17.27], [3.619, 9.185, 21.89], [4.736, 7.437, 22.178], [6.101, 0.434, 23.651], [7.071, 6.916, 19.056], [3.617, 5.691, 21.89], [4.734, 0.436, 22.176], [4.912, 0.679, 20.022], [8.519, 3.59, 16.039], [7.4, 9.18, 23.279], [3.619, 2.188, 21.888], [3.986, 6.652, 19.508], [8.869, 5.683, 21.89], [6.145, 2.18, 21.692], [8.544, 0.43, 23.701], [5.396, 3.286, 17.695], [10.168, 4.418, 16.721], [2.151, 9.184, 23.283], [2.654, 5.102, 19.933], [3.295, 3.938, 23.702], [6.293, 6.182, 11.33], [4.55, 4.035, 20.083], [8.544, 3.928, 23.7], [4.733, 3.939, 22.176], [8.548, 7.432, 23.707], [7.396, 2.179, 23.277], [6.296, 10.31, 14.97], [9.231, 5.852, 17.778], [7.108, 1.026, 18.628], [2.148, 2.186, 23.278], [7.873, 7.387, 16.966], [0.852, 3.936, 23.652], [8.87, 9.18, 21.889], [2.847, 7.156, 17.735], [6.427, 8.819, 16.333], [9.988, 7.432, 22.182], [9.984, 3.931, 22.177], [0.899, 9.175, 21.699], [7.399, 5.681, 23.279], [3.814, 5.333, 17.336], [10.348, 9.133, 19.242], [3.3, 7.438, 23.709], [5.977, 2.398, 19.491], [10.273, 2.641, 17.772], [4.417, 3.246, 15.123], [9.906, 0.498, 20.06], [6.147, 9.178, 21.695], [6.107, 7.432, 23.652], [1.314, 4.622, 13.959], [6.519, 5.818, 16.698], [6.102, 3.935, 23.65], [2.148, 5.687, 23.282], [2.828, 7.518, 15.752], [0.895, 2.18, 21.694], [6.608, 1.583, 15.698], [3.32, 3.364, 16.977], [6.146, 5.682, 21.694], [3.36, 1.336, 16.546], [0.896, 5.68, 21.696], [10.031, 3.998, 20.092], [3.909, 8.966, 17.949], [3.294, 0.438, 23.701], [8.868, 2.179, 21.886], [7.207, 4.162, 19.442], [0.857, 7.431, 23.657], [0.853, 0.436, 23.652], [1.601, 3.725, 15.973], [8.61, 5.6, 19.663], [1.517, 5.948, 18.632], [9.984, 0.43, 22.177], [8.764, 9.09, 18.077], [3.789, 9.689, 11.86], [1.599, 10.239, 15.432], [0.974, 6.209, 12.634], [8.644, 1.211, 16.91], [8.971, 7.661, 15.448], [2.286, 3.295, 18.929], [6.046, 9.445, 19.074], [1.443, 0.485, 18.716], [6.477, 3.822, 15.877], [1.19, 8.525, 17.816], [4.735, 7.202, 14.601], [3.65, 1.098, 12.36], [0.533, 8.05, 14.748], [2.91, 0.938, 14.496], [0.759, 1.083, 12.538], [9.812, 7.385, 20.099], [0.266, 5.692, 15.263], [10.329, 3.528, 13.122], [5.611, 5.39, 18.607]]}, "structure_after_r2SCAN": {"cell_angstrom": [10.5, 10.5, 29.0], "elements": "Si O O Si O O Si O O O O O O O O O O O Si Si O Si O O O O Si Si O O Si O O Si Si O Si O Si Si O O O O Si Si O O O O O O O Si Si O O O Si Si Si O O Si O O O Si O O O Si O Hf Hf O Hf O O O Hf O O Hf O O O O O O Hf Hf Hf O O O O Hf O Hf Hf O O Hf Hf O O Hf O Hf Hf O Hf O Hf O Hf O O O O O Hf O O Hf O O O Hf O O O O O O O O O O O Hf O Hf O Sc O O La O O La O Sc O La O La Sc O O O O Sc", "tags": "11011001011100100110111101100100010001010000011110010010001101101000101011122212211221222112121122221112122112222112111122112212112121122122111211111111111111111111", "positions_angstrom": [[5.089, 7.285, 10.704], [3.842, 6.675, 9.816], [6.627, 9.704, 5.434], [9.934, 2.368, 12.134], [8.968, 6.194, 11.682], [6.718, 4.893, 7.628], [4.509, 2.993, 8.341], [5.873, 2.946, 9.191], [7.6, 8.615, 7.726], [1.8, 9.487, 12.622], [3.165, 5.547, 13.63], [6.813, 10.093, 12.812], [5.556, 5.339, 5.291], [1.045, 4.351, 5.952], [6.078, 8.364, 9.933], [8.348, 3.036, 8.292], [1.243, 9.675, 5.565], [7.687, 4.367, 10.294], [3.038, 2.744, 11.963], [0.204, 8.68, 6.342], [4.499, 7.922, 12.074], [8.339, 10.574, 13.061], [3.944, 9.849, 9.924], [4.363, 3.674, 12.152], [4.457, 6.346, 7.411], [8.564, 1.547, 12.397], [4.378, 4.465, 13.577], [7.862, 9.688, 6.511], [9.864, 2.401, 6.254], [2.137, 3.107, 10.692], [4.021, 10.445, 8.451], [7.293, 3.114, 5.843], [2.915, 6.08, 5.318], [0.777, 3.472, 9.87], [3.371, 5.82, 8.473], [4.822, 3.277, 6.762], [7.117, 3.914, 8.872], [10.093, 2.598, 10.542], [1.555, 5.878, 6.207], [7.692, 5.892, 10.75], [3.652, 4.265, 8.891], [3.831, 10.454, 5.33], [1.917, 5.953, 7.789], [3.85, 1.557, 8.54], [6.113, 4.17, 6.289], [0.538, 10.207, 11.934], [7.988, 6.729, 9.392], [2.246, 2.974, 13.384], [8.352, 0.153, 14.678], [1.891, 1.73, 6.183], [5.171, 9.845, 7.469], [0.572, 10.146, 10.325], [8.015, 0.734, 7.0], [0.844, 2.901, 6.688], [0.03, 6.27, 11.158], [9.223, 9.119, 5.833], [2.683, 10.059, 7.615], [0.941, 3.118, 8.301], [10.342, 8.935, 9.506], [7.541, 8.272, 9.258], [2.395, 0.167, 6.129], [5.775, 5.209, 13.897], [9.624, 9.61, 12.58], [8.362, 2.306, 6.821], [0.295, 7.574, 10.239], [4.749, 7.971, 5.412], [0.517, 7.113, 5.95], [4.431, 6.442, 5.796], [8.758, 9.182, 9.846], [0.293, 8.938, 7.949], [0.45, 5.028, 10.191], [5.069, 9.499, 5.87], [4.17, 10.114, 14.054], [0.274, 2.415, 19.194], [2.133, 10.465, 17.042], [3.164, 9.441, 21.53], [4.281, 7.692, 21.819], [5.646, 0.689, 23.291], [6.765, 7.198, 18.769], [3.162, 5.946, 21.531], [4.279, 0.691, 21.816], [4.513, 0.949, 19.648], [8.258, 3.843, 15.862], [6.944, 9.435, 22.92], [3.164, 2.443, 21.529], [3.696, 7.048, 19.295], [8.414, 5.938, 21.531], [5.69, 2.435, 21.333], [8.089, 0.685, 23.342], [5.13, 3.509, 17.412], [9.929, 4.662, 16.522], [1.696, 9.439, 22.924], [2.395, 5.314, 19.463], [2.84, 4.193, 23.343], [6.183, 6.193, 11.24], [4.234, 4.268, 19.75], [8.088, 4.184, 23.341], [4.278, 4.194, 21.817], [8.093, 7.687, 23.348], [6.941, 2.434, 22.917], [6.04, 10.558, 14.658], [8.884, 6.122, 17.437], [6.787, 1.252, 18.344], [1.693, 2.441, 22.919], [7.582, 7.668, 16.674], [0.397, 4.192, 23.293], [8.415, 9.435, 21.53], [2.51, 7.442, 17.498], [6.132, 9.082, 16.029], [9.533, 7.687, 21.822], [9.529, 4.186, 21.818], [0.444, 9.43, 21.34], [6.944, 5.936, 22.92], [3.389, 5.467, 17.45], [10.043, 9.41, 18.955], [2.845, 7.694, 23.35], [5.667, 2.634, 19.185], [10.06, 2.778, 17.4], [4.242, 3.638, 14.988], [9.488, 0.767, 19.691], [5.692, 9.433, 21.336], [5.652, 7.687, 23.293], [1.193, 4.769, 13.816], [6.056, 6.168, 16.42], [5.647, 4.19, 23.291], [1.693, 5.942, 22.923], [2.569, 7.543, 15.53], [0.44, 2.435, 21.335], [6.314, 1.832, 15.38], [3.098, 3.51, 16.712], [5.691, 5.937, 21.335], [3.001, 1.535, 16.15], [0.441, 5.935, 21.337], [9.644, 4.225, 19.698], [3.604, 9.244, 17.595], [2.839, 0.693, 23.341], [8.413, 2.434, 21.527], [6.877, 4.449, 19.154], [0.402, 7.686, 23.298], [0.398, 0.691, 23.292], [1.397, 3.992, 15.77], [8.304, 5.874, 19.328], [1.111, 6.194, 18.305], [9.529, 0.686, 21.818], [8.496, 9.351, 17.719], [3.732, 9.772, 11.842], [1.212, 10.346, 15.252], [0.869, 6.368, 12.526], [8.349, 1.421, 16.647], [8.609, 7.818, 15.104], [1.97, 3.453, 18.632], [5.69, 9.676, 18.775], [1.144, 0.66, 18.556], [6.254, 4.088, 15.647], [0.896, 8.765, 17.547], [4.614, 7.358, 14.508], [3.426, 1.209, 12.115], [0.251, 8.147, 14.534], [2.462, 0.925, 14.122], [0.596, 1.226, 12.518], [9.435, 7.665, 19.757], [-0.019, 5.844, 15.014], [10.193, 3.674, 13.005], [5.317, 5.691, 18.423]]}, "run_times": ["melt and quench of 2 cells with the learned potential PET-MAD, 64 runs (164 atoms): 2,180 to 5,998 s each on 4 vCPUs (AMD EPYC, Intel Xeon).", "r²SCAN relaxation, 128 runs (164 atoms): 141 to 934 s each on 16 vCPUs (AMD EPYC, Intel Xeon).", "HSE06 single point, 4 runs (164 atoms): 595 to 769 s each on 16 vCPUs (AMD EPYC, Intel Xeon)."]}